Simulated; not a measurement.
{"property": "energy of a planar fault", "host": "Pt", "host_structure": "fcc", "fault": "intrinsic stacking fault on (1 1 1)", "condition": "−3% of normal strain", "series": ["The intrinsic stacking fault on (1 1 1) in fcc Pt, by normal strain"], "definition": "The energy is the excess over the perfect crystal, for each unit of the fault's area. The strain lies along the normal, with the plane's lattice held. Every functional's energy is at r²SCAN's constant normal stress, and counts the work done against that, which is most of the strain's effect, so their agreement on it says little.", "method": "r²SCAN, with plane waves and PAW, in a periodic cell of 11 atoms with no vacuum, and one fault in its 24 Å. The stacking defines the structure, so none was searched for. The atoms and the cell relaxed along the normal, keeping the threefold symmetry. The plane waves faded out smoothly about a cutoff of 570 eV, with Gaussian smearing of 0.2 eV, and energies are taken to zero width. It was relaxed on 22×22×3 k-points, and its energy is on 40×40×5. The DFT code's search for lower electronic states ran on each final structure, and included magnetic ones. PBEsol, RPBE and LDA repeated it as single points on r²SCAN's structures, at 330, 330 and 330 eV. The structures were scaled by 0.994 for PBEsol, 1.013 for RPBE and 0.988 for LDA, which brings the pure host to that functional's own volume. There is no spin–orbit coupling, and no vibration or temperature. Neighbours are listed out to 3.40 Å, or to 1.22 times the nearest one's distance if that is more.", "known_errors": "Against measured intrinsic faults in eight fcc metals, three of them from compilations, the median error was 7% (11 mJ/m²) in r²SCAN, 9% in PBEsol and 21% in RPBE. Other stackings weren't checked, nor any hcp metal but Co. Cells half as long again moved 14 faults' energies by 1.2 mJ/m² (0.5%) on average, and at most by 9 (2.5%). A metal's expansion is an estimate, corrected by the finer mesh's stress and a guessed stiffness, and can differ by 0.05 Å from its relaxed structure's. The effect of strain or of carriers hasn't been checked against measurements.", "fault_energy_mJ_per_m2": {"r2SCAN": 436, "PBEsol": 407, "RPBE": 371, "LDA": 419}, "agreement": "The methods agree on the sign. They span 65, or 16% of their mean size.", "at_the_fault_r2SCAN": {"energy_for_each_cell_of_the_plane_meV": 183.1, "area_of_that_cell_ang2": 6.73, "on_the_coarser_mesh_mJ_per_m2": 439, "expansion_along_the_normal_ang": 0.07, "layers_by_cubic_or_hexagonal_stacking": "ccccchhcccc", "nearest_inequivalent_atoms": [{"element": "Pt", "height_ang": -3.35, "stacking": "cubic", "neighbours_ang": "3 Pt at 2.724, 3 Pt at 2.747, 6 Pt at 2.787", "bader_charge_e": 0.01}, {"element": "Pt", "height_ang": -1.13, "stacking": "hexagonal", "neighbours_ang": "3 Pt at 2.747, 3 Pt at 2.772, 6 Pt at 2.787", "bader_charge_e": -0.01}]}, "perfect_crystal_r2SCAN": {"space_group": "Fm-3m (225)", "unstrained_cell_to_which_the_indices_refer": {"a_ang": 3.942, "b_ang": 3.942, "c_ang": 3.942, "alpha": 90.0, "beta": 90.0, "gamma": 90.0}, "bulk_modulus_at_fixed_shape_and_sites_GPa": 271, "stress_xx_yy_zz_GPa_tension_positive": [-7.5, -7.5, -12.6], "atoms": [{"element": "Pt", "neighbours_ang": "6 Pt at 2.732, 6 Pt at 2.787", "bader_charge_e": 0.0}]}, "structure_r2SCAN": {"space_group": "P-3m1 (164)", "cell_ang": [[2.787, 0.0, 0.0], [1.394, 2.414, 0.0], [0.0, 0.0, 24.348]], "atoms_ang": ["Pt 0.000 0.000 -0.030", "Pt 2.787 1.609 2.178", "Pt 1.394 0.805 4.386", "Pt 0.000 0.000 6.591", "Pt 2.787 1.609 8.789", "Pt 1.394 0.805 11.015", "Pt 2.787 1.609 13.272", "Pt 1.394 0.805 15.498", "Pt 0.000 0.000 17.696", "Pt 2.787 1.609 19.901", "Pt 1.394 0.805 22.110"]}, "run_times": ["r²SCAN relaxation of the perfect crystal, in the DFT code (1 atoms): 16 s on 8 vCPUs (AMD EPYC).", "r²SCAN relaxation of a fault, with single points of it and of the perfect crystal, in the DFT code (11 atoms): 1,682 s on 16 vCPUs (Intel Xeon Platinum 8259CL).", "PBEsol search for the perfect crystal's volume, in the DFT code (1 atoms): 5 s on 8 vCPUs (AMD EPYC).", "PBEsol single points on r²SCAN's structures, in the DFT code (11 atoms): 432 s on 16 vCPUs (Intel Xeon).", "RPBE search for the perfect crystal's volume, in the DFT code (1 atoms): 5 s on 8 vCPUs (AMD EPYC).", "RPBE single points on r²SCAN's structures, in the DFT code (11 atoms): 449 s on 16 vCPUs (Intel Xeon).", "LDA search for the perfect crystal's volume, in the DFT code (1 atoms): 4 s on 8 vCPUs (AMD EPYC).", "LDA single points on r²SCAN's structures, in the DFT code (11 atoms): 208 s on 16 vCPUs (Intel Xeon Platinum 8488C)."]}